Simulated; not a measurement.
{"step": "BH2OH* → BH2* + OH*", "face": "Mo(110)", "about": "Part of a network of reactions for the thermal atomic layer deposition of Mo on itself. The slab was cut from the crystal at rev-vdW-DF2's lattice (a = 3.149 Å), and is 6.7 Å thick, with its lowest 50% of atoms held. In rev-vdW-DF2's tests of this slab with Cl, CO and an adatom, a finer k-mesh than the energies' moved an energy of adsorption by up to 0.03 eV (1.5%), a wider cell (where the site was the same) by 0.02 eV (0.8%), and more held layers by 0.02 eV (0.9%), where the percentages are of those energies' mean size. ", "method": "Plane-wave PAW DFT in our DFT code. rev-vdW-DF2 made the structures and vibrations, from starts that learned potentials proposed, and r²SCAN+rVV10, optB88-vdW and RPBE are single points on those structures. optB88-vdW is close kin to rev-vdW-DF2, so their agreement shows little, and RPBE has no dispersion, so it binds large fragments too weakly. A star marks what is adsorbed. Each fragment is alone in its cell on a clean face, where a film that grows is crowded and rough. Energies are electronic, with no zero-point energy unless they say so. The slab is Mo64, with its lowest 32 atoms held, in a cell of 1.12 nm² by 22.5 Å, with a dipole correction. Its k-mesh is 2×2 shifted for structures and 3×3 for energies, which are extrapolated from a Gaussian smearing of 0.2 eV. Each energy had a search for lower electronic states. rev-vdW-DF2's also tested for a magnet, and the other methods have spin only where it found one. Wavenumbers are with the slab held still, so by the reduced mass the stretch of a bond to one of its atoms is too low, by up to about half where that atom is much the lighter. Reactants and products are each at their lowest found, and apart, from runs that aren't among those timed here. Free molecules and solids were relaxed in rev-vdW-DF2 too, in cells and meshes of their own, and each method has one cutoff for them and the slab. Atoms count as bonded within 1.22 times the sum of their covalent radii plus 0.1 Å, and hollows of different stacking aren't told apart.", "search": "The learned potential PET-MAD began 18 scans and 40 guesses with the bonds half made, and refined the lowest, which it also tried at 24 other places. Another learned potential climbed from 32 copies of the lowest tops. DFT tried 2 of the lowest paths, and a lower one may exist. Moves between sites and conformers are taken to be faster than the step. One calculator jumped between all these structures, which is the likely cause of any warning on its trajectory's energy.", "known_errors": ["Against 15 barriers of small molecules on Ru, Rh, Ir and NiAl, derived from measurements (three are those of functionals that match molecular beams, one of them RPBE), the mean absolute error was 0.41 eV (46% of the mean size) in rev-vdW-DF2, 0.50 (55%) in r²SCAN+rVV10, 0.35 (39%) in optB88-vdW and 0.16 (18%) in RPBE. On average rev-vdW-DF2 put the 7 from the gas 0.56 eV (77%) too low, the 5 splittings on the surface 0.29 eV (31%) too low and the 3 recombinations 0.28 eV (22%) too high. In rev-vdW-DF2, 29 differences between them of over 0.2 eV (0.87 on average) were 58% off, and 86% had the right sign. So rev-vdW-DF2 missed our pass mark (0.2 eV and 25%, with differences under 50% off and 85% right in sign). RPBE met it. Trends between faces are barely tested. No measured case had a halogen, a precursor or a large ligand, or was on Mo or a silicide.", "A random 162 steps were searched again on PET-MAD alone, about three times as hard and from another seed. In rev-vdW-DF2 its top was over 0.1 eV lower (about 14% of a typical barrier) in 24, and that much higher in 11. Only 10 of the lower ones were converged saddles that lead to the products, and those were at most 0.5 eV lower.", "As a test of the program alone, VASP made r²SCAN+rVV10 single points on the same structures for 1099 steps of smaller fragments without spin. Its barriers differed from our DFT code's by a mean 0.004 eV (0.6% of their mean size), and by at most 0.03."], "outcome": "The top is a saddle that was converged on DFT's forces, with a negative curvature along its mode. DFT relaxations from its two sides gave the structures before and after it. Those could stop at 0.05 eV/Å, so either may be a shelf and no true minimum.", "top_above_the_reactants_eV": {"rev-vdW-DF2": 0.72, "r²SCAN+rVV10": 0.73, "optB88-vdW": 0.67, "RPBE": 0.77, "range": "0.10 eV, 14% of their mean size (0.06 eV without RPBE)"}, "top_above_the_free_molecule_eV": {"rev-vdW-DF2": -1.46, "r²SCAN+rVV10": -1.69, "optB88-vdW": -1.38, "RPBE": -0.7, "range": "0.99 eV, 76% of their mean size (0.31 eV without RPBE)", "signs": "agree"}, "reaction_energy_eV": {"rev-vdW-DF2": -0.26, "r²SCAN+rVV10": -0.38, "optB88-vdW": -0.27, "RPBE": -0.16, "range": "0.22 eV, 82% of their mean size (0.12 eV without RPBE)", "signs": "agree"}, "rates": {"about": "By transition-state theory, at kT/h over the highest in free energy of the top and the two sides, with no tunnelling, diffusion or count of equivalent paths. Where two fragments meet, a constant is per site, and is to be multiplied by both coverages. The adsorbate's atoms vibrate harmonically on a rigid slab, with imaginary modes and those under 50 cm⁻¹ raised to that, which understates the entropy of what is loosely bound.", "°C": [200, 300, 400], "forward": {"rev-vdW-DF2_zero_point_change_to_the_top_eV": -0.07, "rev-vdW-DF2_prefactor_over_the_top_at_300_°C_per_s": "1.2e+13", "log10_rate_constant_per_s": {"rev-vdW-DF2": [6.1, 7.4, 8.3], "r²SCAN+rVV10": [6.0, 7.3, 8.2], "optB88-vdW": [6.6, 7.8, 8.7], "RPBE": [5.6, 7.0, 8.0], "range": [1.0, 0.8, 0.7], "range_without_RPBE": [0.6, 0.5, 0.5]}}, "backward": {"rev-vdW-DF2_zero_point_change_to_the_top_eV": 0.02, "rev-vdW-DF2_prefactor_over_the_top_at_300_°C_per_s": "5.3e+12", "log10_rate_constant_per_s": {"rev-vdW-DF2": [2.0, 3.9, 5.2], "r²SCAN+rVV10": [0.6, 2.7, 4.2], "optB88-vdW": [2.4, 4.2, 5.5], "RPBE": [2.6, 4.4, 5.6], "range": [2.0, 1.7, 1.4], "range_without_RPBE": [1.8, 1.5, 1.3]}}, "from_the_gas": {"about": "Of an ideal gas that is trapped at every collision, and then either leaves or takes this step, on 15 sites a nm².", "collisions_per_site_and_s_at_10_Pa": [15000.0, 13000.0, 12000.0], "log10_chance_per_collision": {"rev-vdW-DF2": [0.0, 0.0, 0.0], "r²SCAN+rVV10": [0.0, 0.0, 0.0], "optB88-vdW": [0.0, 0.0, 0.0], "RPBE": [0.0, 0.0, 0.0], "range": [0.0, 0.0, 0.0], "range_without_RPBE": [0.0, 0.0, 0.0]}}}, "in_rev-vdW-DF2": {"apart": {"BH2OH*": "B to 3 Mo; H to 1 Mo (×2); O to 1 Mo", "BH2*": "B to 4 Mo; H to 1 Mo (×2)", "OH*": "O to 3 Mo"}, "along_the_path": {"before": {"eV_against_the_top_on_the_structures_mesh": -0.39, "parting_B1–O4_Å": 1.53, "bonded": "B to 3 Mo; H to 1 Mo; O to 2 Mo"}, "top": {"eV_against_the_top_on_the_structures_mesh": 0.0, "parting_B1–O4_Å": 2.12, "bonded": "B to 3 Mo; H to 1 Mo; O to 2 Mo"}, "after": {"eV_against_the_top_on_the_structures_mesh": -0.59, "parting_B1–O4_Å": 4.28, "bonded": "B to 3 Mo; H to 1 Mo; O to 3 Mo"}}, "at_the_top": {"bonds_to_the_slab_Å": {"B1–Mo(s)": [2.25, 2.33, 2.69], "H2–Mo(s)": [1.92], "O4–Mo(s)": [2.14, 2.21]}, "own_bonds_Å": {"B1–H2": 1.28, "B1–H3": 1.2, "O4–H5": 0.98}, "bader_charge_e": -0.96, "bader_charges_e": {"B1": 0.72, "H2": -0.53, "H3": -0.56, "O4": -1.17, "H5": 0.56}, "work_function_eV": {"clean": 4.84, "with_it": 4.62}, "d_band_centre_of_the_bonded_atoms_when_clean_eV": -0.21, "largest_move_of_a_slab_atom_Å": 0.12, "wavenumbers_cm-1": "296i 166 242 308 407 424 550 591 641 668 758 1331 1931 2540 3576", "structure_Å": "B1 0.00 0.00 1.77; H2 0.07 -1.27 1.92; H3 -0.17 0.53 2.84; O4 2.12 -0.01 1.74; H5 2.75 0.27 2.44; Mo(s) -0.13 -1.39 0.01; Mo(s) -0.99 1.22 0.06; Mo(s) 1.68 1.24 0.07; Mo(s) 2.71 -1.35 0.09"}}, "notes": ["No barrier was sought between the gas and its adsorbed state."], "run_times": ["a search for a fragment's poses with the learned potential PET-MAD (69 atoms): 109 s on 16 vCPUs (AMD EPYC).", "a search for a step's saddles with the learned potential PET-MAD (69 atoms): 449 s on 16 vCPUs (AMD EPYC).", "rev-vdW-DF2 search for a saddle and its ends in our DFT code, with the learned potential PET-MAD choosing the steps (69 atoms): 729 s on 16 vCPUs (AMD EPYC).", "rev-vdW-DF2 relaxation of a slab in our DFT code (64 atoms): 29 s on 16 vCPUs (AMD EPYC).", "rev-vdW-DF2 single point on a slab in our DFT code, with a search for lower electronic states, 3 runs (64 to 69 atoms): 19 to 358 s each on 16 vCPUs (AMD EPYC).", "r²SCAN+rVV10 single point on a slab in our DFT code, with a search for lower electronic states, 2 runs (64 to 69 atoms): 123 to 196 s each on 16 vCPUs (AMD EPYC).", "optB88-vdW single point on a slab in our DFT code, with a search for lower electronic states, 2 runs (64 to 69 atoms): 37 to 81 s each on 16 vCPUs (AMD EPYC).", "RPBE single point on a slab in our DFT code, with a search for lower electronic states, 2 runs (64 to 69 atoms): 32 to 53 s each on 16 vCPUs (AMD EPYC).", "searches for saddles and their ends with a learned potential, and not DFT (69 atoms): 17 s on one shared H100.", "rev-vdW-DF2 force constants of an adsorbate by finite differences in our DFT code (69 atoms): 786 s on 16 vCPUs (AMD EPYC)."]}